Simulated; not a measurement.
{"fragment": "SiH3CH3", "formula": "SiCH6", "covered_by": "PF3*, 5 in the cell, or 3.7 a nm²", "face": "Mo₃Si(110)", "about": "Part of a network of reactions for the thermal atomic layer deposition of Mo3Si on itself. The slab was cut from the crystal at rev-vdW-DF2's lattice (a = 4.891 Å), and is 6.7 Å thick, with its lowest 44% of atoms held and Si outermost. In rev-vdW-DF2 it had the lowest surface energy of 15 endings of 5 low-index faces that aren't polar, each in its smallest cell, at chemical potentials midway between those of the film's equilibria with its two neighbouring solids. In rev-vdW-DF2's tests of this slab with Cl, CO and an adatom, a finer k-mesh than the energies' moved an energy of adsorption by up to 0.008 eV (0.5%), a wider cell (where the site was the same) by 0.005 eV (0.3%), and more held layers by 0.05 eV (3.1%), where the percentages are of those energies' mean size.", "method": "Plane-wave PAW DFT in our DFT code. rev-vdW-DF2 made the structures and vibrations, from starts that learned potentials proposed, and r²SCAN+rVV10, optB88-vdW and RPBE are single points on those structures. optB88-vdW is close kin to rev-vdW-DF2, so their agreement shows little. RPBE has no dispersion, so it binds large fragments too weakly, to the slab and to each other. A star marks what is adsorbed. Energies are electronic, with no zero-point energy unless they say so. PET-MAD ran with D3 dispersion. The slab is Mo48Si24, with its lowest 32 atoms held, in a cell of 1.35 nm² by 27.5 Å, with a dipole correction. Its k-mesh is 2×2 shifted for structures and 3×3 shifted for energies, which are extrapolated from a Gaussian smearing of 0.2 eV. Each energy had a search for lower electronic states. rev-vdW-DF2's also tested for a magnet, and the other methods have spin only where it found one. In a bond or a structure the slab's atoms are marked (s) and the layer's (l), and z is from the slab's highest atom under the layer alone. Atoms count as bonded within 1.22 times the sum of their covalent radii plus 0.1 Å, and hollows of different stacking aren't told apart. Wavenumbers are with the slab held still, so by the reduced mass the stretch of a bond to one of its atoms is too low, by up to about half where that atom is much the lighter. The layer is held still too, so the stretch of a heavy atom's bond to one of its light atoms can be several times too low. The layer's copies are spectators, and whatever the equation names is added to them. Every structure has that same count, which stay whole on the slab but are arranged anew, and its energy is taken against the layer alone, as its own search arranged it, which needn't be the lowest way. What is added can squeeze the spectators into the rest of a small cell, which can cost more than on a wide face at this coverage. Only a metal atom that is added, bare or in a complex, may bond to spectators, and not if one of its ligands is their like. Any other bond to one counts as another species, and so as another step. Whether such a layer would form, or last at a process's temperature, isn't tested here.", "the_layer_alone_in_rev-vdW-DF2": {"copies_by_their_bonds": {"P to 1 Mo": 5}}, "known_errors": ["Against 9 binding energies of H, O and small molecules on Ru, Rh and Ir, derived from measurements, the mean absolute error was 0.33 eV (29% of the mean size) in rev-vdW-DF2, 0.49 (43%) in r²SCAN+rVV10, 0.33 (29%) in optB88-vdW and 0.29 (25%) in RPBE. In rev-vdW-DF2, all of them were too strong. RPBE's error is mostly that of NH₃ and two alkanes, which it binds too weakly or not at all. In rev-vdW-DF2, 7 differences between them of over 0.2 eV (0.61 on average) were 25% off, and 100% had the right sign. So rev-vdW-DF2 missed our pass mark (0.2 eV and 25%, with differences under 50% off and 85% right in sign). Trends between faces are barely tested. No measured case had a halogen, a precursor or a large ligand, or was on Mo or a compound.", "That check is of clean faces. Among spectators only two values were checked, water's binding among O on Ru and CO's barrier to burning among O on Rh (with 0.44 of a layer, against the measured 0.5), and the mean absolute error was 0.18 eV (20% of the mean size) in rev-vdW-DF2, 0.33 (37%) in r²SCAN+rVV10, 0.18 (21%) in optB88-vdW and 0.27 (30%) in RPBE. These are too few for a pass.", "A lower arrangement may exist. A fragment that is no step's reactant has seldom had such a start.", "Of 161 random states and tops on covered faces, a search twice as long from another seed found one lower by over 0.1 eV for 29 (18%), by 1.12 eV at most, and only a higher one for 25. It found one for 1 of the 2 that had none.", "In 14 random cases with no spin in the narrower cells, VASP's r²SCAN+rVV10 gave the saddles' heights over their two ends within 0.008 eV of this program's on average (1.0% of their mean size), and 0.04 eV at worst."], "search": "The learned potential PET-MAD relaxed 56 starts, and then 32 changes to the lowest. The starts brought the free molecule down onto the layer or into a hole in it, or took its poses from the clean face, so a lower form may lie behind a barrier. Some were set aside, as a spectator broke up (6 starts); a spectator rose out of contact with the slab (2 starts). Another learned potential relaxed the lowest again. DFT relaxed 7 of the proposed structures. The given state is from one that was taken from the path of a step.", "reaction": "SiH3CH3(g) → SiH3CH3*", "its_energy_eV": {"covered": {"rev-vdW-DF2": -0.97, "r²SCAN+rVV10": -1.11, "optB88-vdW": -0.89, "RPBE": 0.11, "range": "1.22 eV, 158% of their mean size (0.22 eV without RPBE)", "signs": "differ, but only by RPBE's"}, "clean": {"rev-vdW-DF2": -1.43, "r²SCAN+rVV10": -1.54, "optB88-vdW": -1.3, "RPBE": -0.75}}, "rise_from_the_clean_face_eV": {"rev-vdW-DF2": 0.46, "r²SCAN+rVV10": 0.43, "optB88-vdW": 0.41, "RPBE": 0.86, "range": "0.45 eV, 83% of their mean size (0.05 eV without RPBE)", "signs": "agree"}, "entrance": "PET-MAD pressed the molecule through the layer onto the slab and lifted it off in several ways, and DFT relaxed only the highest point of the lowest one or two, with the height of its centre held and springs that keep its bonds from stretching far, which can raise it. A point whose layer then moved by over 0.8 Å is passed over, so the easiest way in may be lower. It lay 3.2 Å from the slab, and at -0.38 eV against the free molecule in rev-vdW-DF2. So no clear barrier over the gas was seen, but the potential may hide one further in. The layer moved by up to 0.6 Å in that relaxation, so a point further in may lie higher.", "in_rev-vdW-DF2": {"bonded": "Si to 2 Mo and 2 Si; H to 1 Mo (×2)", "bonded_on_the_clean_face": "Si to 2 Mo and 2 Si; H to 1 Mo (×2)", "bonds_to_the_slab_Å": {"Si5–Mo(s)": [2.66, 2.7], "Si5–Si(s)": [2.72, 2.88], "H6–Mo(s)": [1.84], "H7–Mo(s)": [1.79]}, "own_bonds_Å": {"C1–H2": 1.1, "C1–H3": 1.1, "C1–H4": 1.1, "C1–Si5": 1.88, "Si5–H6": 1.69, "Si5–H7": 1.73, "Si5–H8": 1.5}, "bader_charge_e": -0.19, "bader_charges_e": {"C1": -0.7, "H2": 0.04, "H3": 0.03, "H4": 0.03, "Si5": 2.07, "H6": -0.53, "H7": -0.5, "H8": -0.64}, "work_function_eV": {"the_layer_alone": 5.36, "with_it": 5.07}, "wavenumbers_cm-1": "87 169 186 222 245 258 570 623 654 680 765 796 900 1041 1203 1235 1399 1402 1485 1647 2094 2940 3025 3063", "to_the_nearest_spectators_Å": ["C1–F(l) 2.83", "H8–F(l) 3.09", "Si5–F(l) 3.19"], "structure_Å": "C1 0.00 0.00 3.25; H2 0.19 -0.76 4.02; H3 -0.70 0.74 3.67; H4 0.94 0.52 3.01; Si5 -0.94 -0.70 1.78; H6 -0.25 -2.21 1.43; H7 -1.55 0.85 1.35; H8 -2.18 -1.25 2.43; Mo(s) -0.40 -2.21 -0.40; Mo(s) -1.24 0.77 -0.41; Si(s) -2.82 -1.41 -0.06; Si(s) 1.18 -0.03 -0.04; F(l) 1.93 -2.04 2.94; F(l) -3.64 -3.97 2.51; F(l) -3.60 0.58 3.00"}, "run_times": ["a search for a fragment's layers with the learned potential PET-MAD (120 atoms): 2,661 s on 16 vCPUs (AMD EPYC).", "anneals by molecular dynamics, and relaxations with a learned potential, and not DFT (92 atoms): 115 s on one shared H100.", "relaxations with a learned potential, and not DFT, 2 runs (92 to 100 atoms): 1 to 2 s each on one shared H100.", "rev-vdW-DF2 relaxation of a slab in our DFT code, 12 runs (92 to 100 atoms): 60 to 520 s each on 16 vCPUs (AMD EPYC, Intel Xeon).", "rev-vdW-DF2 single point on a slab in our DFT code, with a search for lower electronic states, 5 runs (92 to 100 atoms): 29 to 1,338 s each on 16 vCPUs (AMD EPYC, Intel Xeon).", "a search for a fragment's poses with the learned potential PET-MAD (80 atoms): 609 s on 16 vCPUs (AMD EPYC).", "a search for a fragment's poses among spectators with the learned potential PET-MAD (100 atoms): 1,513 s on 16 vCPUs (Intel Xeon).", "r²SCAN+rVV10 single point on a slab in our DFT code, with a search for lower electronic states, 3 runs (92 to 100 atoms): 234 to 758 s each on 16 vCPUs (AMD EPYC, Intel Xeon).", "optB88-vdW single point on a slab in our DFT code, with a search for lower electronic states, 3 runs (92 to 100 atoms): 55 to 154 s each on 16 vCPUs (AMD EPYC, Intel Xeon).", "RPBE single point on a slab in our DFT code, with a search for lower electronic states, 3 runs (92 to 100 atoms): 79 to 180 s each on 16 vCPUs (Intel Xeon).", "rev-vdW-DF2 force constants of an adsorbate by finite differences in our DFT code, 2 runs (100 atoms): 295 to 1,547 s each on 16 vCPUs (AMD EPYC, Intel Xeon).", "rev-vdW-DF2 relaxation with a molecule's height held in our DFT code, with the learned potential PET-MAD choosing the steps, 2 runs (100 atoms): 281 to 635 s each on 16 vCPUs (Intel Xeon)."]}